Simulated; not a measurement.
{"formula": "Ti2Te3", "space_group": "R-3", "property": "electric field gradients and quadrupole couplings", "method": {"name": "r²SCAN+rVV10", "program": "dft", "known_error": "In our tests on 74 crystals, none a known magnet or with a U, 83 quadrupole couplings lay typically 10% from the measured ones, but small ones can be far off, and in four salts with nearly degenerate d orbitals Fe's Mössbauer splittings were mostly 1.6 to 3 times too large."}, "notes": ["The gradients are for atoms at rest. Vzz is the tensor's principal value of largest size. A coupling is the size of eQVzz/h, for the isotope's tabulated quadrupole moment Q (Stone, IAEA, INDC(NDS)-0833, 2021). A site's number counts its element's sites in the structure's order.", "Spin–orbit coupling is left out, which can move the gradients at and beside Te. In our tests it moved some heavy elements' by next to nothing, and Bi's in Bi₂Se₃ by over half.", "The gradients are those of the magnetic state, whose order, uneven filling of the orbitals or slight distortion can give a site a gradient or an asymmetry that the structure's symmetry forbids. Where it makes a site's atoms differ, the largest is given. An NQR line leaves out the hyperfine field of that order, which would split it.", "The remaining notes are on the crystal's structure and ground state.", "r²SCAN+rVV10 can give a metal moments that are too large, or that the real one lacks, and can choose the wrong order."], "caution": "Some of these results are doubtful; see the notes after them.", "structure": {"cell": {"a": 6.793, "c": 18.864}, "sites": [["Ti", "3a", 0, 0, 0], ["Ti", "3b", 0, 0, 0.5], ["Ti", "6c", 0, 0, 0.1602], ["Te", "18f", 0.0033, 0.3446, 0.9202]], "relaxed_in": "r²SCAN+rVV10", "starting_structure": "a calculated one from the Materials Project"}, "values": {"sites": {"Ti1": {"Vzz_1e21_V_per_m2": -4.64, "asymmetry": 0.0, "Vzz_axis": "along c (towards a neighbouring Ti)", "isotope": "49Ti", "quadrupole_coupling_size_MHz": 27.7, "highest_NQR_line_MHz": 5.93}, "Ti2": {"Vzz_1e21_V_per_m2": -1.89, "asymmetry": 0.0, "Vzz_axis": "along c", "isotope": "49Ti", "quadrupole_coupling_size_MHz": 11.3, "highest_NQR_line_MHz": 2.41}, "Ti3": {"Vzz_1e21_V_per_m2": -4.41, "asymmetry": 0.0, "Vzz_axis": "along c (towards a neighbouring Ti)", "isotope": "49Ti", "quadrupole_coupling_size_MHz": 26.4, "highest_NQR_line_MHz": 5.65}, "Te": {"Vzz_1e21_V_per_m2": 2.98, "asymmetry": 0.62}}}, "ground_state": {"method": "r²SCAN+rVV10", "program": "dft", "energy_above_hull_meV_per_atom": 4, "magnetic_order": "ferromagnetic", "kind_of_order_is_decided_in_this_method": false}, "notes_on_the_results": {"notes": ["At Te, a coarser mesh of k-points may change the gradient by up to a quarter, or by 0.04 × 10²¹ V/m² where it is small.", "The remaining notes are on the crystal's structure and ground state.", "The magnetic order is undecided, since the lowest states are too close to rank with confidence."]}, "run_times": {"this_property": ["r²SCAN+rVV10 single point with electric field gradients, 2 runs (10 atoms, spin-polarised): 2.1 min (800 k-points) and 3.4 min (12×12×12 k-mesh) on 16 vCPUs (AMD EPYC)."]}}